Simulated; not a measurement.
{"formula": "CaZrO3", "space_group": "Pnma", "property": "point defect", "of": {"defect": "interstitial H"}, "method": {"name": "DD-RSH-CAM supercell at one k-point, with the atoms relaxed from where r²SCAN left them after a search in PBEsol, and corrected for its size, with r²SCAN's changes of energy in a larger supercell of 200 atoms", "program": "VASP 6.6.1, with our DFT code for the band gap and the permittivities, and pydefect 0.10.1 for the correction", "known_error": "Hydrogen's levels were 0.13 eV from measured ones on average in eight semiconductors, though in wide gaps it came out deep where a shallow state is also seen; those tests had no larger supercell and no relaxation in the hybrid."}, "notes": ["Charges from +1 to −1 were calculated, in a supercell of 80 atoms whose images lie 11.2 Å apart. There, at one mean-value k-point, away from Γ, VASP relaxed 20 defect structures with PBEsol, and then, with r²SCAN, the best at each charge that the defect held. A relaxation stops, often at its first step in the second functional, once it is predicted to gain under 4 meV more in the first or 8 meV in the second, and that gain is counted. One that runs out of steps may have up to 50 meV left. The size correction (after Kumagai and Oba) uses a static permittivity of 29 to 53 by axis.", "VASP then relaxed the perfect cell and four of the defect's structures in DD-RSH-CAM, on the same lattice. The perfect cell's atoms moved by up to 0.03 Å, which gained 0.11 eV, and the defect's structures were given the same moves beforehand. The valence-band top is the perfect cell's highest level, moved by r²SCAN's step from its k-point to the true top. The gap of 7.02 eV is DD-RSH-CAM's by our DFT code on r²SCAN's structure, plus the 0.04 eV by which relaxing widened it at the cell's k-point. DD-RSH-CAM's share of exact exchange falls from 100% at short range to 24% at long range, which is the inverse of the crystal's electronic permittivity, and is half way between at 0.3 Å. Where a band edge is made of d levels whose shell isn't full, DD-RSH-CAM's gap can be far too wide: by 1 to 3 eV in the monoxides from MnO to NiO (Liu et al., 2020, J. Phys.: Condens. Matter 32, 015502). In our tests it is 0.7 eV too wide in TiO₂, whose shell is empty, and in LiCoO₂, whose cobalt has no moment, it is 6.5 eV where HSE06 gives 4.2.", "Only its likeliest places were calculated, so a lower one may have been missed. Only the nearest neighbours are listed, so longer bonds may be left out.", "The remaining notes are on the crystal's structure and ground state.", "The gap in r²SCAN is typically 20 to 30% too narrow, by our tests."], "caution": "The crystal's structure or ground state is in some doubt; see the notes after the results.", "structure": {"cell": {"a": 5.771, "b": 8.013, "c": 5.579}, "sites": [["Ca", "4c", 0.0516, 0.25, 0.4862], ["Zr", "4a", 0, 0, 0], ["O", "4c", 0.4583, 0.25, 0.6078], ["O", "8d", 0.2002, 0.5573, 0.6975]], "relaxed_in": "r²SCAN", "starting_structure": "a measured one from the Crystallography Open Database"}, "values": {"host_band_gap_eV": 7.02, "stable_charges": [1, -1], "transition_levels": [{"charges": "+1/-1", "above_valence_band_eV": 5.28, "below_conduction_band_eV": 1.74}]}, "ground_state": {"method": "r²SCAN", "program": "our DFT code", "energy_above_hull_meV_per_atom": 0, "magnetic_order": "none"}, "notes_on_the_results": {"notes": ["With r²SCAN, VASP also relaxed the states that are stable or nearly so in a larger supercell, of 200 atoms whose images lie 14.9 Å apart, and corrected them likewise. That changed their energies by 0.00 eV at +1, 0.00 eV at 0 and +0.03 eV at −1. DD-RSH-CAM wasn't run in that cell, and its energies at those charges are given the same changes.", "As the Fermi level rises through the gap, the defect's charge goes from +1 to −1. (+1/−1) lies 5.28 eV above the valence-band top and 1.74 eV below the conduction-band bottom. It takes more than one electron at once (negative U), and there the charge 0 lies 1.40 eV higher.", "Counting from the valence-band top, the study from r²SCAN's energies, in HSE06's gap of 5.6 eV, has (+1/−1) at 4.22 eV. That puts (+1/−1) 1.42 eV below HSE06's conduction-band bottom.", "At a charge of +1, it has 1 O at 0.98 Å. At a charge of −1, it has 2 Zr at 2.07 Å, 1 Ca at 2.13 Å and 3 O at 2.13 to 2.27 Å.", "The defect's own relaxation in DD-RSH-CAM gained 0.05 eV at +1, 0.07 eV at 0 and 0.02 eV at −1.", "From H₂ gas at 1000 K and 1 bar, whatever else that would form, H⁺ costs −3.21 eV with the Fermi level at the valence-band top.", "The remaining notes are on the crystal's structure and ground state.", "Learned potentials relaxed some other structures of this formula and put them higher, and DFT didn't calculate them, so one may still be lower."]}, "run_times": {"this_property": ["Our DFT code, r²SCAN DFPT permittivity and Born charges with their ground state (20 atoms, 36 k-points, further k-points of its own for the field's response): 13 s on 16 vCPUs (AMD EPYC).", "Our DFT code, RPA@r²SCAN dielectric matrix at one q-point with its ground state (20 atoms, 2 k-points, 1,076 empty bands, 150 eV screening cutoff): 20 s on 16 vCPUs (AMD EPYC).", "Our DFT code, DD-RSH-CAM single point (20 atoms, 24 k-points): 47 s on 16 vCPUs (AMD EPYC).", "Our DFT code, DD-RSH-CAM's screened stand-in single point with band energies (20 atoms, 24 k-points, bands at 5 k-points): 76 s on 16 vCPUs (AMD EPYC).", "Our DFT code, r²SCAN single point (20 atoms, 36 k-points): 9 s on 4 vCPUs (Intel Xeon 6975P-C).", "Our DFT code, HSE06 single point with band energies (20 atoms, 24 k-points, bands at 5 k-points): 79 s on 16 vCPUs (Intel Xeon).", "Our DFT code, r²SCAN single point with band energies (20 atoms, 90 k-points, bands at 4 k-points): 9 s on 4 vCPUs (AMD EPYC 9R45).", "Our DFT code, r²SCAN DFPT Γ-point phonons, permittivity and Born charges with their ground state (20 atoms, 36 k-points, further k-points of its own for the field's response): 32 s on 16 vCPUs (AMD EPYC).", "pydefect, finite-size charge corrections, 27 runs: 2 to 4 s each on 4 vCPUs, summing to 73 s.", "Its runs, timed or not, include those on the perfect crystal, and the semilocal search for the defect's structures."]}}